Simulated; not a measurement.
{"formula": "Mg3(PO4)2", "space_group": "P2_1/c", "property": "spin–orbit splittings at the band edges", "method": {"name": "r²SCAN with spin–orbit coupling", "program": "dft", "known_error": "In our tests on 11 semiconductors with no atom heavier than tellurium, r²SCAN's split-off energies were typically 5% under the measured ones (in Carrier and Wei, arXiv:cond-mat/0403409), while its gaps are usually too narrow, and its spin splittings have had only one test against measurement (Sakano et al., arXiv:1205.3005)."}, "notes": ["The bands, and so the gap, were made self-consistent with spin–orbit coupling, with no atom moved.", "The crystal has an inversion, which with time reversal keeps every level twofold, so no band's spins are split.", "The remaining notes are on the crystal's structure and ground state.", "The gap in r²SCAN is typically 20 to 30% too narrow, by our tests."], "structure": {"cell": {"a": 5.899, "b": 4.735, "c": 10.198, "beta": 90.6}, "sites": [["Mg", "2a", 0, 0, 0], ["Mg", "4e", 0.2614, 0.0121, 0.7228], ["P", "4e", 0.2444, 0.5756, 0.903], ["O", "4e", 0.033, 0.7306, 0.8384], ["O", "4e", 0.2249, 0.2454, 0.3957], ["O", "4e", 0.2437, 0.6876, 0.0445], ["O", "4e", 0.442, 0.6911, 0.8231]], "relaxed_in": "r²SCAN", "starting_structure": "a calculated one from the Materials Project"}, "values": {"r²SCAN_gap_without_the_coupling_eV": 6.17, "r²SCAN_gap_with_the_coupling_eV": 6.17, "valence_top_at": "Γ", "conduction_bottom_at": "Γ", "valence_spin_splitting_meV": 0, "valence_spin_splitting_coefficient_α_eV_Å": 0, "conduction_spin_splitting_meV": 0, "conduction_spin_splitting_coefficient_α_eV_Å": 0}, "ground_state": {"method": "r²SCAN", "program": "dft", "energy_above_hull_meV_per_atom": 0, "magnetic_order": "none"}, "notes_on_the_results": {"notes": ["Without the coupling, neither edge is a threefold level that lies clear of the other bands, so no split-off energy is given."]}, "run_times": {"this_property": ["r²SCAN+SOC single point with band energies (26 atoms, 36 k-points, with a search for the band edges over many further k-points): 18 s on 16 vCPUs (AMD EPYC)."]}}